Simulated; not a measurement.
{"series": "W through openings in monolayer 1H-TaS₂", "what_changes": "the opening", "about": "These values are gathered from the members' own records, and the series may have further members that aren't given here. A pair of members is compared in the methods that have both. The methods disagree on it if two put it in opposite orders, each by more than any stated margin, and it's otherwise too close to tell if one is within that margin. Signs are counted likewise. A percentage is null where the mean size is within the margin. Agreement between methods doesn't show that they're right.", "quantities": [{"quantity": "the barrier for one neutral atom to pass through, from where it lands on the upper face (0 where it falls into the opening; a low one can hide a deep trap, as it leaves out the energy to get away), in eV", "methods_and_checks": ["Plane-wave PAW DFT in our DFT code, on a neutral, free-standing sheet. r²SCAN+rVV10 (in TaS₂ and NbS₂, rev-vdW-DF2) relaxed the minima and paths, which the learned potential PET-MAD-S 1.6 proposed, and the other functionals are single points at its structures. The barriers are unchecked, as we found no measured one for a metal's passage through a known opening. Against related measurements, mostly on supported sheets or bulk crystals, r²SCAN+rVV10 missed two of our marks. Taking a top under the free atom's energy plus 0.3 eV as passable, it gave 4 of 5 reported outcomes (3 of them inferred with DFT's help), but not the only one that was blocked, Au at bilayer silica. For K on graphene it gave a binding 46% (0.46 eV) stronger, and a height just over 7% lower, than those on graphite, against marks of 25% and 7%. It met our marks on 6 bond lengths in graphene's holes (1.2% off on average; 4 are EXAFS fits of N-doped carbon powders) and on adatoms' sites and magnetism (5 of 6 right, but not Co's site). The search can miss a lower path or minimum. A second one, with other random starts and twice the effort, moved 5 of 58 random cases' barriers by over 0.1 eV: one down by 0.4 eV (53%), and four up by 8 to 14%. Another learned potential led DFT to a barrier over 0.1 eV lower in 2 of 27 (by 4 to 5%), and to such a deeper minimum in 1 of 28 (by 7% of its binding). Cells about twice as large moved 10 barriers by 0.05 eV on average (1.5% of their mean, but 45% of the smallest), and their binding energies by up to 7%, though the cases that depend most on the k-mesh weren't among them. In 4 cases VASP, on the same structures, differed by up to 0.02 eV in the barrier (at most 8%) and up to 0.13 eV in the binding energy (29% of that one)."], "members": [{"member": "O in place of one S of the upper face", "rev-vdW-DF2": 2.78, "r²SCAN+rVV10": 3.0, "RPBE": 2.76}, {"member": "no defect", "rev-vdW-DF2": 1.96, "r²SCAN+rVV10": 2.09, "RPBE": 1.79}, {"member": "one S vacancy in the upper face", "note": "On the way from below the atom meets a trap, out of which it has to climb about 2.0 eV in rev-vdW-DF2, more than the barrier from that side.", "rev-vdW-DF2": 1.92, "r²SCAN+rVV10": 2.0, "RPBE": 2.11}, {"member": "one Ta vacancy", "note": "From above the atom relaxes as far as it does from below, so no barrier was found on the way in. What holds it back is the depth of its minimum. Another drop stopped further out, at a height of 2.1 Å and 6.1 eV higher in rev-vdW-DF2, and the hop in from there wasn't climbed. In rev-vdW-DF2 the opening holds the atom 7.2 eV more tightly than the perfect sheet does, so getting away costs more than passing.", "rev-vdW-DF2": 0.0}, {"member": "two S vacancies, one in each face and as close as they can be", "rev-vdW-DF2": 2.31, "r²SCAN+rVV10": 2.58, "RPBE": 2.51}], "agreement": {"margin": 0.1, "all methods": {"on_each_member's_sign": {"agree": 4, "disagree": 0}, "on_each_pair's_order": {"agree": 5, "disagree": 0, "too_close_to_tell": 1}}, "r²SCAN+rVV10 against rev-vdW-DF2": {"on_each_member's_sign": {"agree": 4, "disagree": 0}, "on_each_pair's_order": {"agree": 5, "disagree": 0, "too_close_to_tell": 1}, "mean_difference": 0.175, "mean_absolute_difference_as_percent_of_the_mean_size": 7.8, "mean_absolute_difference_in_changes_between_members_as_percent_of_their_mean_size": 22.5}, "RPBE against rev-vdW-DF2": {"on_each_member's_sign": {"agree": 4, "disagree": 0}, "on_each_pair's_order": {"agree": 5, "disagree": 0, "too_close_to_tell": 1}, "mean_difference": 0.05, "mean_absolute_difference_as_percent_of_the_mean_size": 6.5, "mean_absolute_difference_in_changes_between_members_as_percent_of_their_mean_size": 45.1}}}, {"quantity": "the atom's binding energy in the deepest minimum that was found at the opening with the sheet's atoms in their places, from the free atom (positive where it binds), in eV", "methods_and_checks": ["Plane-wave PAW DFT in our DFT code, on a neutral, free-standing sheet. r²SCAN+rVV10 (in TaS₂ and NbS₂, rev-vdW-DF2) relaxed the minima and paths, which the learned potential PET-MAD-S 1.6 proposed, and the other functionals are single points at its structures. The barriers are unchecked, as we found no measured one for a metal's passage through a known opening. Against related measurements, mostly on supported sheets or bulk crystals, r²SCAN+rVV10 missed two of our marks. Taking a top under the free atom's energy plus 0.3 eV as passable, it gave 4 of 5 reported outcomes (3 of them inferred with DFT's help), but not the only one that was blocked, Au at bilayer silica. For K on graphene it gave a binding 46% (0.46 eV) stronger, and a height just over 7% lower, than those on graphite, against marks of 25% and 7%. It met our marks on 6 bond lengths in graphene's holes (1.2% off on average; 4 are EXAFS fits of N-doped carbon powders) and on adatoms' sites and magnetism (5 of 6 right, but not Co's site). The search can miss a lower path or minimum. A second one, with other random starts and twice the effort, moved 5 of 58 random cases' barriers by over 0.1 eV: one down by 0.4 eV (53%), and four up by 8 to 14%. Another learned potential led DFT to a barrier over 0.1 eV lower in 2 of 27 (by 4 to 5%), and to such a deeper minimum in 1 of 28 (by 7% of its binding). Cells about twice as large moved 10 barriers by 0.05 eV on average (1.5% of their mean, but 45% of the smallest), and their binding energies by up to 7%, though the cases that depend most on the k-mesh weren't among them. In 4 cases VASP, on the same structures, differed by up to 0.02 eV in the barrier (at most 8%) and up to 0.13 eV in the binding energy (29% of that one)."], "members": [{"member": "O in place of one S of the upper face", "rev-vdW-DF2": 7.46, "r²SCAN+rVV10": 6.71, "RPBE": 6.27}, {"member": "no defect", "rev-vdW-DF2": 6.85, "r²SCAN+rVV10": 5.89, "RPBE": 5.68}, {"member": "one S vacancy in the upper face", "rev-vdW-DF2": 6.19, "r²SCAN+rVV10": 5.59, "RPBE": 4.99}, {"member": "one Ta vacancy", "rev-vdW-DF2": 13.45, "r²SCAN+rVV10": 13.27, "RPBE": 12.36}, {"member": "two S vacancies, one in each face and as close as they can be", "rev-vdW-DF2": 7.04, "r²SCAN+rVV10": 6.53, "RPBE": 5.85}], "agreement": {"margin": 0.1, "all methods": {"on_each_member's_sign": {"agree": 5, "disagree": 0}, "on_each_pair's_order": {"agree": 10, "disagree": 0}}, "r²SCAN+rVV10 against rev-vdW-DF2": {"on_each_member's_sign": {"agree": 5, "disagree": 0}, "on_each_pair's_order": {"agree": 10, "disagree": 0}, "mean_difference": -0.6, "mean_absolute_difference_as_percent_of_the_mean_size": 7.3, "mean_absolute_difference_in_changes_between_members_as_percent_of_their_mean_size": 11.9}, "RPBE against rev-vdW-DF2": {"on_each_member's_sign": {"agree": 5, "disagree": 0}, "on_each_pair's_order": {"agree": 10, "disagree": 0}, "mean_difference": -1.17, "mean_absolute_difference_as_percent_of_the_mean_size": 14.2, "mean_absolute_difference_in_changes_between_members_as_percent_of_their_mean_size": 1.6}}}]}